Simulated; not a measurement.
{"formula": "KTl2In3F12", "space_group": "R-3m", "property": "Bader charges", "method": {"name": "r²SCAN, with Bader's analysis of the density", "program": "our DFT code", "known_error": "In our tests on over 100 crystals, our DFT code's and VASP's mean charges of an element differed by 0.01 e in the median, and by about 0.3 e at most, in perchlorates, where our DFT code's match a calculation with all the electrons."}, "notes": ["A Bader charge is not an oxidation state: in a salt it's usually smaller, and in an alloy it also counts how the atoms share the space.", "Our own script averages the atoms' charges, and gives any maximum of the density on a bond between two like atoms of a non-metal or metalloid to those atoms.", "The values leave out spin–orbit coupling.", "The remaining notes are on the crystal's structure and ground state.", "Without spin–orbit coupling, the gap in r²SCAN of a halide of Tl or Pb is typically about 10% too narrow."], "structure": {"cell": {"a": 7.956, "c": 17.732}, "sites": [["K", "3a", 0, 0, 0], ["Tl", "6c", 0, 0, 0.3731], ["In", "9d", 0.5, 0, 0.5], ["F", "18h", 0.1234, 0.8766, 0.1437], ["F", "18h", 0.1384, 0.8616, 0.7213]], "relaxed_in": "r²SCAN", "starting_structure": "a calculated one from the Alexandria database"}, "values": {"mean_charges_e": {"K": 0.91, "Tl": 0.9, "In": 2.2, "F": -0.78}, "mean_basin_volumes_Å3": {"K": 19.3, "Tl": 35.5, "In": 11.2, "F": 16.7}}, "ground_state": {"method": "r²SCAN", "program": "our DFT code", "energy_above_hull_meV_per_atom": 19, "magnetic_order": "none"}, "run_times": {"this_property": ["Our DFT code, r²SCAN single point with Bader charges (18 atoms, 5×5×5 k-mesh): 20 s on 4 vCPUs (Intel Xeon)."]}}